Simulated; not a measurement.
{"formula": "BaHgIn3", "space_group": "I4mm", "property": "electric field gradients and quadrupole couplings", "method": {"name": "r²SCAN", "program": "dft", "known_error": "These runs use's own PAW data, which differ from the ground state's."}, "notes": ["The gradients are for atoms at rest. Vzz is the tensor's principal value of largest size. A coupling is the size of eQVzz/h, for the isotope's tabulated quadrupole moment Q (Stone, IAEA, INDC(NDS)-0833, 2021). A site's number counts its element's sites in the structure's order.", "Spin–orbit coupling is left out, which can move the gradients at and beside Hg and In. In our tests it moved some heavy elements' by next to nothing, and Bi's in Bi₂Se₃ by over half.", "At Ba, In1 and In2, a coarser mesh of k-points may change the gradient by up to a quarter, or by 0.04 × 10²¹ V/m² where it is small.", "We haven't compared a gradient at Hg with measurement, so the known error doesn't cover it."], "structure": {"cell": {"a": 4.895, "c": 12.289}, "sites": [["Ba", "2a", 0, 0, 0], ["Hg", "2a", 0, 0, 0.3889], ["In", "2a", 0, 0, 0.6174], ["In", "4b", 0, 0.5, 0.2558]], "relaxed_in": "r²SCAN", "starting_structure": "a calculated one, made by putting other elements into a structure from the Materials Project or the Crystallography Open Database and relaxing it with the learned potential PET-OMat"}, "values": {"sites": {"Ba": {"Vzz_1e21_V_per_m2": 3.99, "asymmetry": 0.0, "isotope": "137Ba", "quadrupole_coupling_size_MHz": 22.8, "highest_NQR_line_MHz": 11.4}, "Hg": {"Vzz_1e21_V_per_m2": -7.1, "asymmetry": 0.0, "Vzz_axis": "along c (towards a neighbouring In)", "isotope": "201Hg", "quadrupole_coupling_size_MHz": 66.4, "highest_NQR_line_MHz": 33.2}, "In1": {"Vzz_1e21_V_per_m2": -1.7, "asymmetry": 0.0, "isotope": "115In", "quadrupole_coupling_size_MHz": 31.7, "highest_NQR_line_MHz": 5.29}, "In2": {"Vzz_1e21_V_per_m2": -9.54, "asymmetry": 0.16, "isotope": "115In", "quadrupole_coupling_size_MHz": 178, "highest_NQR_line_MHz": 29.6}}}, "ground_state": {"method": "r²SCAN", "program": "dft", "energy_above_hull_meV_per_atom": 0, "magnetic_order": "none"}, "run_times": {"this_property": ["r²SCAN single point with electric field gradients (5 atoms, 3,087 k-points): 41 s on 4 vCPUs (Intel Xeon).", "r²SCAN single point with electric field gradients on a coarser k-mesh as a check (5 atoms, 1,600 k-points): 51 s on 4 vCPUs (Intel Xeon).", "Together these used 6.1 vCPU-minutes."]}}